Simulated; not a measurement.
{"formula": "Nb3Al", "space_group": "Pm-3n", "property": "relaxed structure and ground state", "method": {"name": "rVV10", "program": "VASP 6.6.1", "in_general": "The crystal is relaxed with density functional theory in VASP, a plane-wave PAW code, using rVV10, a nonlocal van der Waals functional, with spin. DFT starts from a learned potential's guess (PET-MAD or PET-OMat) where that lies near the starting structure, and from the starting structure too where the guess goes far. A few collinear magnetic orders are tried wherever a moment survives, and the relaxation keeps the starting symmetry unless such an order lowers it. All this is at 0 K, for perfectly ordered crystals, without zero-point energy, spin–orbit coupling or a Hubbard U. VASP gives the energies, forces and stresses, and our own optimiser moves the atoms and the cell, with the stress corrected for the finite cutoff."}, "values": {"volume_Å3_per_atom": 17.83, "density_g_per_cm3": 7.12, "formation_energy_eV_per_atom": -0.177, "band_gap_eV": 0.0, "magnetic_order": "none"}, "structure": {"cell": {"a": 5.225}, "sites": [["Nb", "6c", 0.25, 0, 0.5], ["Al", "2a", 0, 0, 0]], "relaxed_in": "rVV10", "starting_structure": "a calculated one from the Materials Project", "before_relaxation": {"space_group": "Pm-3n", "cell": {"a": 5.207}, "sites": [["Nb", "6c", 0.25, 0, 0.5], ["Al", "2a", 0, 0, 0]]}}, "notes_on_the_results": {"notes": ["Relaxed Nb₃Al: space group Pm-3n, 8 atoms in the primitive cell, 17.83 Å³ per atom, 7.12 g/cm³", "Neighbours: Nb has 10 Nb (2 at 2.61 and 8 at 3.20 Å) and 4 Al at 2.92 Å. Al has 12 Nb at 2.92 Å [icosahedron].", "Formation energy: −0.177 eV per atom, from bcc Nb (space group Im-3m) and fcc Al (space group Fm-3m).", "Magnetism: no moments. No lower state came from starting with parallel or opposed spins.", "Band gap (rVV10): none, so it is a metal. The density of states at the Fermi level, averaged over about 0.1 eV, is 1.82 per eV per atom."]}, "run_times": {"this_calculation": ["VASP, rVV10 single point, 6 runs (8 atoms): from 44 s (256 k-points, light settings) to 1.8 min (256 k-points, spin-polarised, light settings) on 16 vCPUs (AMD EPYC), summing to 6.7 min.", "VASP, rVV10 single point, 3 runs (16 atoms, 128 k-points, spin-polarised, light settings): 2.5 to 5.4 min each on 32 vCPUs, summing to 12 min.", "The learned potential PET-OMat, finite-difference Hessian to precondition DFT's relaxation (8 atoms): 11 s on 4 vCPUs (AMD EPYC).", "VASP, rVV10 relaxation (8 atoms, 128 k-points, 3 steps): 67 s on 16 vCPUs (AMD EPYC).", "VASP, rVV10 single point with band energies (8 atoms, 500 k-points, bands at 48 k-points): 4.2 min on 16 vCPUs (AMD EPYC).", "Together these used 9.8 vCPU-hours."]}}